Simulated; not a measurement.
{"material": "amorphous SiO₂/largely crystalline HfO₂ with an oxide layer of 75% Zr and 25% Sc", "family": "dipole layers between amorphous silica and largely crystalline hafnia", "design": {"dopant": "Zr", "codopant": "Sc", "share": 25}, "added_cations_1e14_per_cm2": {"Sc": 1.81, "Zr": 5.44}, "method": "Learned potentials made this structure. NEP89 quenched the two films, and PET-MAD relaxed them, and then, with every mass set to 25 u, melted the middle of the stack at 5000 K, held it at 3200 K for 4.5 ps, cooled it to 1400 K in 9 ps and then to 100 K, and relaxed it. r²SCAN at 500 eV (PAW, Γ point, dipole correction) then relaxed it for up to 12 steps, towards 0.12 eV/Å. Atoms tagged 0 stayed where the potentials put them, and those tagged 2 moved as one body. The undoped stacks' and crystalline oxides' values were calculated beforehand in the DFT code, with the same PAW files. A threshold shift is the vacuum step of a blank, which is the same stack with a layer of HfO₂, less this stack's.", "check_against_measurements": "This method missed its check: for six elements, differences between mean shifts were 0.32 V off, where 0.25 was allowed and predicting no change gives 0.44. That supports a large change's direction, and not its size. The other quantities are unchecked. Measured with Sc alone, in other stacks: −0.05 V for a whole film of its oxide, with fixed charge taken out (Adachi et al., ECS Transactions 11(4), 157, 2007). No measured shift was compared for Zr.", "limits": "There is no silicon channel, gate metal or fixed charge, and the layer was put at the interface by hand. The potentials have no explicit long-range electrostatics. PET-MAD's energies favour large dipoles more than r²SCAN's do, so it probably exaggerates differences between layers. The slab's free faces can set its gap. The melt's height is fixed by an assumed volume for each oxide, which the added thickness mostly repeats.", "note": "This is one small glass. Its step scatters from glass to glass by 0.6 to 1.2 V, depending on the layer, so only the mean of many is a prediction. A state's shares are as the DFT code divides it among the atoms, and another division would give other shares.", "zero_of_the_shifts": "The blank only adds HfO₂ to HfO₂, which should shift nothing, yet its vacuum step lies 0.26 ± 0.05 V from that of the stack with no layer, for an unknown cause. So the zero of these shifts is unsure by about that much, and those from the blank were mostly more negative than the measured ones. This layer's mean shift is negative from the blank and positive from the stack with no layer, so the calculation doesn't show which way it moves a threshold.", "threshold_shift_of_all_cells_V": {"mean": -0.095, "standard_error": 0.066, "cells": 127, "mean_from_the_stack_with_no_layer": 0.167}, "r2SCAN": {"vacuum_step_hafnia_less_silica_eV": -1.604, "slab_gap_eV": 4.092, "highest_filled_state_shares": {"O": 0.96, "Si": 0.01, "Hf": 0.02, "Zr": 0.02, "Sc": 0.0}, "lowest_empty_state_shares": {"O": 0.25, "Si": 0.0, "Hf": 0.08, "Zr": 0.11, "Sc": 0.55}, "threshold_shift_V": -0.399, "largest_force_left_eV_per_angstrom": 0.101, "dopants": {"Sc": {"effective_coordination_number": 4.65, "oxygen_bond_angstrom": 2.088, "share_of_its_oxygens_on_Si": 0.33, "share_of_its_oxygens_on_Hf": 0.67}, "Zr": {"effective_coordination_number": 5.25, "oxygen_bond_angstrom": 2.094, "share_of_its_oxygens_on_Si": 0.28, "share_of_its_oxygens_on_Hf": 0.6}}, "Si_O_Si_bridges": 42, "oxygens_on_one_Si": 12, "O_O_bonds": 0}, "structure_from_the_learned_potentials": {"cell_angstrom": [10.5, 10.5, 30.0], "elements": "O O Si O Si Si Si O O O O Si O O O O O O O Si O Si O Si O Si Si O O Si O Si O O O O O Si O O Si O Si Si O O Si O O O O Si Si O O O Si O Si O O O O O O O O Si O Si Si O Hf O O Hf O Hf O O Hf O Hf O O O O O Hf Hf O O Hf O O O O Hf O O Hf O O O O O O O Hf Hf O O O O Hf O Hf O Hf Hf O O Hf Hf Hf O O Hf O O Hf O Hf O O O O Hf O Hf O O O O O O O Zr O O O O Zr O O O O Sc O O Zr O Zr Sc Zr O Zr", "tags": "01110001101101101001010101101101101111000100010111111011000110001001110122111111122221211221121121211211112212212122222112221121222221112211212111111111111111111111111", "positions_angstrom": [[1.367, 3.552, 9.37], [1.256, 5.468, 10.994], [6.77, 5.02, 9.878], [2.466, 2.706, 13.758], [2.68, 0.043, 7.575], [1.785, 3.06, 7.874], [7.221, 2.867, 6.259], [3.231, 9.464, 16.405], [9.044, 9.971, 11.223], [1.906, 1.447, 7.807], [7.04, 8.339, 11.604], [4.01, 8.49, 12.616], [5.672, 4.278, 8.962], [6.254, 0.607, 14.418], [2.757, 8.23, 13.539], [3.459, 10.0, 8.921], [3.18, 3.711, 11.465], [0.466, 3.497, 6.949], [2.461, 7.602, 8.9], [0.846, 2.836, 13.592], [6.526, 1.433, 5.858], [2.183, 0.107, 16.018], [8.234, 2.994, 7.611], [7.481, 9.78, 10.946], [9.153, 5.465, 6.881], [6.339, 6.957, 12.028], [5.626, 0.668, 12.94], [6.089, 9.77, 7.092], [6.658, 0.438, 11.697], [2.886, 2.853, 17.211], [8.081, 5.749, 9.199], [10.33, 9.017, 11.126], [0.69, 3.035, 11.965], [5.876, 3.805, 6.472], [1.638, 10.376, 14.515], [9.981, 7.442, 11.164], [5.946, 6.175, 10.688], [1.64, 3.897, 10.932], [10.291, 7.312, 8.194], [7.688, 7.738, 7.669], [4.943, 3.433, 7.782], [0.659, 9.299, 12.477], [8.811, 6.591, 8.002], [9.366, 3.856, 6.729], [3.839, 0.305, 6.427], [3.734, 8.342, 11.043], [5.399, 0.698, 6.824], [4.816, 2.018, 12.638], [9.388, 5.15, 12.005], [7.107, 5.898, 13.03], [5.071, 7.289, 13.004], [0.119, 6.157, 11.908], [7.975, 4.558, 12.432], [5.242, 8.067, 8.882], [7.27, 4.027, 11.069], [10.371, 1.761, 14.289], [3.756, 8.474, 9.453], [8.5, 3.417, 5.339], [6.584, 8.789, 8.259], [4.495, 3.143, 17.161], [0.77, 6.496, 13.326], [1.533, 9.385, 7.278], [3.312, 3.668, 7.572], [7.314, 9.8, 9.308], [6.832, 4.393, 15.877], [0.505, 9.265, 9.671], [5.182, 1.82, 8.014], [1.334, 8.901, 13.888], [8.121, 3.554, 13.633], [3.772, 3.209, 12.923], [1.046, 8.33, 8.457], [4.572, 9.941, 12.9], [8.449, 9.692, 23.126], [4.951, 0.628, 24.654], [4.968, 6.886, 20.798], [10.278, 7.967, 20.536], [1.579, 6.92, 20.231], [5.034, 5.615, 19.142], [8.501, 9.387, 20.949], [4.978, 9.443, 20.967], [10.177, 2.774, 20.535], [10.196, 5.56, 22.845], [1.444, 4.441, 23.13], [3.199, 0.304, 22.842], [3.197, 5.552, 22.836], [10.252, 9.255, 18.974], [10.199, 0.31, 22.834], [1.632, 6.84, 17.271], [1.175, 5.887, 15.204], [6.698, 7.028, 24.227], [1.446, 0.626, 24.655], [0.815, 10.466, 16.951], [6.681, 2.806, 20.541], [1.444, 3.069, 24.605], [4.828, 1.718, 20.378], [9.962, 6.702, 18.786], [4.943, 3.07, 24.609], [1.299, 5.357, 18.809], [3.196, 3.026, 22.648], [9.834, 5.953, 16.124], [8.431, 5.463, 19.405], [8.445, 5.88, 24.661], [1.419, 9.39, 20.967], [1.355, 4.18, 20.922], [3.19, 4.678, 19.243], [1.444, 1.636, 20.802], [10.197, 8.283, 22.648], [6.697, 8.281, 22.644], [6.71, 8.015, 20.572], [10.198, 7.03, 24.233], [4.948, 5.879, 24.65], [3.899, 7.383, 18.693], [10.199, 3.034, 22.647], [8.368, 4.174, 20.975], [3.198, 7.025, 24.223], [3.198, 8.278, 22.64], [10.199, 1.777, 24.228], [6.699, 0.309, 22.837], [6.698, 1.775, 24.232], [3.12, 3.042, 20.512], [8.411, 1.651, 20.832], [8.449, 0.627, 24.654], [1.448, 9.692, 23.126], [3.198, 1.775, 24.233], [3.718, 7.549, 16.71], [5.032, 4.174, 20.927], [8.447, 8.322, 24.6], [3.28, 8.202, 20.476], [4.947, 8.32, 24.598], [8.45, 3.068, 24.602], [4.947, 4.437, 23.13], [6.698, 5.556, 22.838], [8.448, 4.444, 23.132], [10.111, 1.386, 18.986], [6.9, 1.562, 18.884], [8.524, 6.847, 20.874], [1.45, 8.32, 24.599], [4.949, 9.691, 23.126], [6.746, 4.081, 18.819], [8.473, 0.151, 19.298], [1.45, 5.879, 24.656], [10.096, 4.183, 19.001], [6.693, 3.03, 22.651], [8.42, 2.31, 16.352], [8.328, 10.211, 17.271], [0.398, 4.152, 14.48], [1.88, 4.136, 17.036], [1.329, 0.27, 19.302], [3.254, 6.237, 15.225], [4.935, 5.814, 17.055], [4.571, 4.32, 13.796], [6.673, 9.427, 19.103], [6.694, 9.782, 15.875], [5.616, 0.592, 17.056], [2.652, 1.636, 16.161], [6.843, 6.662, 18.995], [8.532, 9.784, 14.885], [10.366, 7.833, 17.082], [5.621, 8.01, 15.773], [3.194, 9.869, 19.132], [5.354, 5.623, 15.073], [0.702, 8.104, 15.181], [5.089, 0.184, 19.087], [8.879, 4.043, 15.349], [6.445, 2.688, 17.112], [2.611, 2.088, 18.664], [9.57, 0.641, 15.786]]}, "structure_after_r2SCAN": {"cell_angstrom": [10.5, 10.5, 30.0], "elements": "O O Si O Si Si Si O O O O Si O O O O O O O Si O Si O Si O Si Si O O Si O Si O O O O O Si O O Si O Si Si O O Si O O O O Si Si O O O Si O Si O O O O O O O O Si O Si Si O Hf O O Hf O Hf O O Hf O Hf O O O O O Hf Hf O O Hf O O O O Hf O O Hf O O O O O O O Hf Hf O O O O Hf O Hf O Hf Hf O O Hf Hf Hf O O Hf O O Hf O Hf O O O O Hf O Hf O O O O O O O Zr O O O O Zr O O O O Sc O O Zr O Zr Sc Zr O Zr", "tags": "01110001101101101001010101101101101111000100010111111011000110001001110122111111122221211221121121211211112212212122222112221121222221112211212111111111111111111111111", "positions_angstrom": [[1.367, 3.552, 9.37], [1.221, 5.61, 10.848], [6.765, 5.035, 9.877], [2.544, 3.054, 13.73], [2.68, 0.043, 7.575], [1.785, 3.06, 7.874], [7.221, 2.867, 6.259], [3.308, 9.69, 16.33], [9.059, 10.082, 11.215], [1.906, 1.447, 7.807], [7.055, 8.44, 11.607], [4.073, 8.56, 12.585], [5.672, 4.278, 8.962], [6.214, 0.85, 14.302], [2.821, 8.311, 13.512], [3.459, 10.0, 8.921], [3.221, 3.942, 11.377], [0.466, 3.497, 6.949], [2.461, 7.602, 8.9], [0.922, 3.036, 13.561], [6.526, 1.433, 5.858], [2.28, 0.333, 15.878], [8.234, 2.994, 7.611], [7.499, 9.871, 10.93], [9.153, 5.465, 6.881], [6.399, 7.032, 11.993], [5.603, 0.814, 12.82], [6.089, 9.77, 7.092], [6.663, 0.562, 11.608], [2.957, 3.096, 17.045], [8.081, 5.749, 9.199], [10.325, 9.103, 11.123], [0.757, 3.211, 11.943], [5.876, 3.805, 6.472], [1.87, 10.556, 14.344], [9.907, 7.55, 11.23], [5.98, 6.227, 10.675], [1.669, 4.053, 10.873], [10.291, 7.312, 8.194], [7.688, 7.738, 7.669], [4.943, 3.433, 7.782], [0.752, 9.423, 12.392], [8.811, 6.591, 8.002], [9.366, 3.856, 6.729], [3.839, 0.305, 6.427], [3.753, 8.346, 11.035], [5.399, 0.698, 6.824], [4.734, 2.117, 12.472], [9.418, 5.199, 11.931], [7.195, 6.0, 12.994], [5.137, 7.361, 12.987], [0.123, 6.241, 11.854], [8.016, 4.619, 12.4], [5.242, 8.067, 8.882], [7.261, 4.058, 11.079], [10.545, 1.856, 14.204], [3.756, 8.474, 9.453], [8.5, 3.417, 5.339], [6.584, 8.789, 8.259], [4.554, 3.424, 16.972], [0.845, 6.531, 13.246], [1.533, 9.385, 7.278], [3.312, 3.668, 7.572], [7.314, 9.8, 9.308], [6.894, 4.632, 15.781], [0.505, 9.265, 9.671], [5.182, 1.82, 8.014], [1.441, 9.092, 13.803], [8.191, 3.646, 13.617], [3.836, 3.41, 12.808], [1.046, 8.33, 8.457], [4.626, 10.021, 12.81], [8.516, 9.956, 22.962], [5.018, 0.892, 24.489], [5.026, 7.148, 20.652], [10.345, 8.227, 20.38], [1.654, 7.183, 20.086], [5.098, 5.871, 18.991], [8.577, 9.645, 20.783], [5.042, 9.709, 20.813], [10.236, 3.013, 20.37], [10.263, 5.824, 22.681], [1.511, 4.705, 22.966], [3.266, 0.568, 22.678], [3.264, 5.816, 22.671], [10.333, 9.493, 18.8], [10.266, 0.573, 22.67], [1.7, 7.066, 17.135], [1.25, 6.024, 15.139], [6.765, 7.292, 24.063], [1.513, 0.89, 24.49], [0.889, 10.717, 16.773], [6.748, 3.062, 20.388], [1.511, 3.332, 24.44], [4.886, 1.983, 20.221], [10.044, 6.94, 18.665], [5.01, 3.334, 24.444], [1.36, 5.59, 18.697], [3.263, 3.29, 22.484], [9.881, 6.183, 16.044], [8.496, 5.719, 19.262], [8.512, 6.144, 24.496], [1.47, 9.656, 20.812], [1.413, 4.444, 20.74], [3.262, 4.918, 19.087], [1.511, 1.895, 20.63], [10.264, 8.547, 22.483], [6.764, 8.545, 22.48], [6.766, 8.265, 20.42], [10.265, 7.294, 24.068], [5.015, 6.142, 24.485], [3.958, 7.637, 18.548], [10.266, 3.297, 22.482], [8.433, 4.429, 20.821], [3.266, 7.289, 24.059], [3.265, 8.541, 22.475], [10.266, 2.04, 24.064], [6.766, 0.573, 22.672], [6.766, 2.038, 24.068], [3.194, 3.287, 20.347], [8.48, 1.902, 20.676], [8.516, 0.89, 24.49], [1.515, 9.955, 22.962], [3.265, 2.039, 24.068], [3.773, 7.756, 16.571], [5.105, 4.436, 20.773], [8.514, 8.586, 24.436], [3.339, 8.461, 20.322], [5.014, 8.584, 24.433], [8.517, 3.332, 24.438], [5.014, 4.701, 22.965], [6.766, 5.82, 22.674], [8.515, 4.707, 22.968], [10.168, 1.622, 18.826], [6.952, 1.797, 18.753], [8.589, 7.104, 20.728], [1.517, 8.584, 24.434], [5.016, 9.955, 22.962], [6.812, 4.322, 18.672], [8.524, 0.391, 19.134], [1.517, 6.143, 24.492], [10.15, 4.418, 18.839], [6.76, 3.294, 22.487], [8.47, 2.54, 16.254], [8.391, 10.384, 17.131], [0.392, 4.29, 14.486], [1.929, 4.368, 16.887], [1.39, 0.519, 19.126], [3.327, 6.362, 15.124], [5.024, 6.079, 16.933], [4.746, 4.464, 13.633], [6.723, 9.673, 18.958], [6.719, 10.004, 15.716], [5.685, 0.842, 16.923], [2.75, 1.861, 16.014], [6.908, 6.909, 18.861], [8.521, 10.07, 14.712], [10.424, 8.049, 16.948], [5.657, 8.253, 15.624], [3.25, 10.122, 18.998], [5.403, 5.813, 14.937], [0.733, 8.313, 15.05], [5.14, 0.436, 18.933], [8.902, 4.316, 15.31], [6.498, 2.923, 16.982], [2.694, 2.338, 18.501], [9.584, 0.874, 15.665]]}, "run_times": ["melt and quench of 2 cells with the learned potential PET-MAD, 64 runs (167 atoms): 2,352 to 5,204 s each on 4 vCPUs (AMD EPYC, Intel Xeon).", "r²SCAN relaxation, 128 runs (167 atoms): 99 to 1,208 s each on 16 vCPUs (AMD EPYC, Intel Xeon).", "HSE06 single point, 4 runs (167 atoms): 460 to 646 s each on 16 vCPUs (AMD EPYC)."]}